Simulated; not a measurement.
{"formula": "MgNbNi2Sn2", "space_group": "R3m", "property": "plasma frequency and Fermi velocity", "method": {"name": "r²SCAN", "program": "The DFT code and BoltzTraP2 26.3.1", "known_error": "In our tests on 28 metals, its plasma frequencies missed the measured ones by 13% in the median and were mostly too high, most of all in the magnets Fe and FeSn, at 1.7 and 2.6 times the measured."}, "notes": ["BoltzTraP2 interpolated the bands from 213 irreducible k-points. The sums over the Fermi surface are at 300 K, without spin–orbit coupling. The plasma frequency is Drude's, unscreened. All electrons are taken to have one mean free path λ, which isn't calculated. Correlations that make electrons heavier are left out."], "values": {"plasma_frequency_eV": 2.52, "rms_fermi_velocity_1e5_m_per_s": 3.06, "resistivity_times_mean_free_path_1e-16_ohm_m2": 25.3, "lowest_plasma_frequency_eV": 1.27, "highest_plasma_frequency_eV": 2.96, "resistivity_times_mean_free_path_along_best_axis_1e-16_ohm_m2": 19.1, "resistivity_times_mean_free_path_along_worst_axis_1e-16_ohm_m2": 72.7}, "structure": {"cell": {"a": 4.209, "c": 21.268}, "sites": [["Mg", "3a", 0, 0, 0], ["Nb", "3a", 0, 0, 0.4974], ["Ni", "3a", 0, 0, 0.1276], ["Ni", "3a", 0, 0, 0.6168], ["Sn", "3a", 0, 0, 0.2483], ["Sn", "3a", 0, 0, 0.7457]], "relaxed_in": "r²SCAN", "starting_structure": "a calculated one, made by putting other elements into a structure from the Materials Project or the Crystallography Open Database and relaxing it with the learned potential PET-OMat"}, "ground_state": {"method": "r²SCAN", "program": "dft", "energy_above_hull_meV_per_atom": 12, "magnetic_order": "none"}, "notes_on_the_results": {"notes": ["The plasma frequency is 2.96 eV in the ab plane and 1.27 along c, with a root mean square of 2.52.", "The resistivity times λ is 19.1 × 10⁻¹⁶ Ω m² in the ab plane and 72.7 along c, with a harmonic mean of 25.3."]}, "run_times": {"this_property": ["r²SCAN single point with band energies, 2 runs (6 atoms, 500 k-points): 22 s (bands at 98 k-points) and 47 s (bands at 213 k-points) on 4 vCPUs.", "r²SCAN single point with band energies (6 atoms, 500 k-points, bands at 320 k-points): 25 s on 16 vCPUs (AMD EPYC).", "BoltzTraP2, band interpolation and Boltzmann transport, 2 runs (6 atoms, 3 bands): 3 s (98 irreducible k-points) and 3 s (213 irreducible k-points) on 4 vCPUs (Intel Xeon).", "Together these used 12 vCPU-minutes."]}}